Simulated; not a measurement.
{"material": "amorphous SiO₂/largely crystalline HfO₂ with an oxide layer of 75% Te and 25% La", "family": "dipole layers between amorphous silica and largely crystalline hafnia", "design": {"dopant": "Te", "codopant": "La", "share": 25}, "added_cations_1e14_per_cm2": {"La": 1.81, "Te": 5.44}, "method": "Learned potentials made this structure. NEP89 quenched the two films, and PET-MAD relaxed them, and then, with every mass set to 25 u, melted the middle of the stack at 5000 K, held it at 3200 K for 4.5 ps, cooled it to 1400 K in 9 ps and then to 100 K, and relaxed it. r²SCAN at 500 eV (PAW, Γ point, dipole correction) then relaxed it for up to 12 steps, towards 0.12 eV/Å. Atoms tagged 0 stayed where the potentials put them, and those tagged 2 moved as one body. The undoped stacks' and crystalline oxides' values were calculated beforehand in the DFT code, with the same PAW files. A threshold shift is the vacuum step of a blank, which is the same stack with a layer of HfO₂, less this stack's.", "check_against_measurements": "This method missed its check: for six elements, differences between mean shifts were 0.32 V off, where 0.25 was allowed and predicting no change gives 0.44. That supports a large change's direction, and not its size. The other quantities are unchecked. No measured shift was compared for Te.", "limits": "There is no silicon channel, gate metal or fixed charge, and the layer was put at the interface by hand. The potentials have no explicit long-range electrostatics. PET-MAD's energies favour large dipoles more than r²SCAN's do, so it probably exaggerates differences between layers. The slab's free faces can set its gap. The melt's height is fixed by an assumed volume for each oxide, which the added thickness mostly repeats.", "note": "This is one small glass. Its step scatters from glass to glass by 0.6 to 1.2 V, depending on the layer, so only the mean of many is a prediction. A state's shares are as the DFT code divides it among the atoms, and another division would give other shares.", "zero_of_the_shifts": "The blank only adds HfO₂ to HfO₂, which should shift nothing, yet its vacuum step lies 0.26 ± 0.05 V from that of the stack with no layer, for an unknown cause. So the zero of these shifts is unsure by about that much, and those from the blank were mostly more negative than the measured ones.", "threshold_shift_of_all_cells_V": {"mean": -0.716, "standard_error": 0.081, "cells": 128, "mean_from_the_stack_with_no_layer": -0.451}, "r2SCAN": {"vacuum_step_hafnia_less_silica_eV": -1.074, "slab_gap_eV": 3.737, "highest_filled_state_shares": {"Si": 0.01, "O": 0.78, "Hf": 0.01, "Te": 0.18, "La": 0.01}, "lowest_empty_state_shares": {"Si": 0.02, "O": 0.47, "Hf": 0.01, "Te": 0.5, "La": 0.0}, "threshold_shift_V": -1.231, "largest_force_left_eV_per_angstrom": 0.076, "dopants": {"La": {"effective_coordination_number": 6.12, "oxygen_bond_angstrom": 2.45, "share_of_its_oxygens_on_Si": 0.14, "share_of_its_oxygens_on_Hf": 0.79}, "Te": {"effective_coordination_number": 3.12, "oxygen_bond_angstrom": 1.905, "share_of_its_oxygens_on_Si": 0.5, "share_of_its_oxygens_on_Hf": 0.4}}, "Si_O_Si_bridges": 41, "oxygens_on_one_Si": 15, "O_O_bonds": 0}, "structure_from_the_learned_potentials": {"cell_angstrom": [10.5, 10.5, 30.0], "elements": "Si O Si Si Si O O Si O O Si O O O O O Si O Si O O O O Si O Si Si O O O O Si O O O Si Si Si O O O Si Si Si Si O Si O O O O O O Si O O Si O O O O O O O O O Si O O Si O O Hf Hf O O O O Hf O Hf O O O O O O O Hf O O O O Hf Hf O O O Hf Hf O O Hf Hf O O O Hf O O O O O O O Hf Hf O Hf O O O O O O O O Hf O Hf O Hf Hf O O Hf O Hf O Hf O Hf Hf O Te Te La O La O Te O Te O O O O O O O O O O Te O Te O", "tags": "00010100000110000111010101100011010000111011011010101100001101001110101121222121112211121121222212212221221122112221221111221112121121122122111111111111111111111111111", "positions_angstrom": [[4.517, 4.554, 6.233], [3.075, 4.313, 6.926], [4.161, 9.939, 6.25], [8.07, 0.814, 12.436], [8.043, 7.101, 6.316], [4.086, 0.76, 10.33], [4.951, 3.144, 5.577], [3.866, 0.668, 8.731], [1.1, 3.578, 8.593], [8.564, 9.489, 8.682], [5.426, 1.963, 6.594], [0.496, 3.507, 12.811], [7.612, 10.415, 13.678], [9.339, 2.092, 8.321], [1.422, 2.11, 6.486], [8.844, 5.83, 5.719], [1.598, 0.598, 7.066], [6.968, 2.068, 12.424], [3.642, 1.532, 11.708], [6.75, 8.436, 10.265], [9.036, 8.365, 6.378], [4.303, 8.056, 11.211], [6.899, 2.22, 7.159], [8.475, 8.687, 16.065], [2.257, 0.732, 8.545], [5.701, 7.355, 10.807], [8.22, 9.134, 10.206], [7.51, 6.721, 7.813], [4.508, 1.939, 7.948], [8.569, 0.456, 6.424], [9.377, 8.118, 10.728], [0.115, 7.578, 11.64], [5.689, 4.797, 7.34], [2.588, 9.112, 13.165], [2.621, 10.382, 6.031], [6.006, 6.187, 8.112], [9.541, 4.578, 6.435], [8.461, 1.982, 6.94], [5.4, 9.999, 15.368], [5.604, 6.166, 9.673], [10.458, 8.236, 13.092], [9.264, 9.726, 7.214], [3.585, 6.4, 14.368], [2.881, 7.965, 12.07], [1.624, 3.633, 7.04], [2.0, 1.608, 11.819], [0.657, 1.867, 12.768], [5.227, 0.574, 5.779], [8.59, 4.708, 12.645], [0.638, 4.596, 6.176], [2.289, 6.826, 15.318], [5.017, 7.252, 7.391], [9.63, 1.377, 12.378], [5.451, 2.45, 13.134], [9.304, 4.631, 8.068], [4.519, 5.859, 5.242], [5.155, 7.275, 5.765], [0.322, 10.137, 7.259], [4.414, 2.996, 11.872], [4.555, 0.973, 12.976], [6.736, 7.377, 5.381], [8.027, 10.498, 11.03], [4.384, 8.617, 5.344], [4.37, 9.854, 7.89], [1.605, 7.926, 11.043], [9.73, 3.689, 10.511], [10.058, 4.474, 11.915], [8.979, 3.137, 5.918], [5.335, 2.5, 14.875], [10.008, 3.449, 8.953], [3.026, 6.531, 12.846], [3.711, 7.785, 17.478], [3.758, 2.879, 23.238], [2.036, 6.567, 20.591], [9.001, 1.468, 22.752], [3.76, 1.507, 24.712], [2.01, 3.997, 22.936], [5.724, 7.819, 19.152], [0.259, 2.883, 23.233], [7.201, 2.601, 21.074], [5.473, 1.131, 20.679], [0.277, 5.464, 20.385], [5.506, 1.469, 22.752], [3.756, 6.767, 24.683], [0.27, 2.605, 21.031], [0.265, 7.848, 21.159], [7.26, 0.073, 20.929], [2.013, 9.254, 22.924], [5.551, 6.416, 20.583], [5.467, 2.446, 19.153], [7.258, 4.328, 24.756], [8.501, 5.298, 18.5], [3.755, 4.325, 24.758], [0.261, 8.137, 23.204], [5.506, 5.475, 24.322], [9.006, 3.994, 22.941], [3.782, 0.224, 17.655], [3.764, 9.563, 24.742], [9.011, 0.213, 24.33], [0.151, 9.23, 19.635], [5.506, 3.995, 22.946], [0.26, 4.327, 24.751], [7.261, 8.134, 23.208], [3.87, 3.842, 19.24], [0.257, 6.767, 24.676], [5.504, 6.722, 22.73], [3.754, 2.608, 21.078], [8.994, 6.471, 20.632], [5.515, 9.252, 22.927], [2.01, 6.727, 22.726], [9.107, 7.893, 19.229], [3.651, 5.308, 20.708], [7.255, 1.509, 24.713], [0.262, 9.565, 24.742], [0.26, 1.508, 24.703], [8.989, 1.333, 20.658], [3.762, 8.135, 23.206], [7.255, 6.767, 24.684], [7.135, 3.757, 19.248], [3.624, 0.07, 20.51], [9.055, 10.417, 19.196], [6.932, 3.329, 17.118], [9.002, 6.724, 22.726], [7.265, 9.564, 24.747], [7.304, 7.824, 21.093], [3.842, 7.844, 20.962], [0.338, 0.088, 21.042], [2.01, 5.475, 24.314], [8.834, 2.612, 19.082], [7.255, 2.881, 23.239], [1.824, 9.59, 16.16], [7.401, 9.148, 19.412], [9.008, 5.475, 24.317], [1.94, 8.187, 19.266], [5.511, 5.063, 19.002], [5.513, 0.213, 24.331], [2.014, 1.471, 22.75], [0.884, 9.52, 14.314], [9.01, 9.252, 22.925], [2.014, 0.213, 24.328], [9.21, 7.279, 16.608], [1.982, 1.368, 20.624], [4.056, 9.0, 19.142], [1.297, 0.255, 18.686], [5.302, 4.211, 15.899], [8.552, 5.482, 16.572], [6.076, 0.969, 16.916], [7.598, 9.413, 17.232], [0.252, 3.868, 18.706], [2.302, 5.562, 18.483], [6.897, 4.637, 11.765], [10.215, 4.674, 16.499], [2.12, 0.742, 17.035], [6.038, 4.148, 13.325], [2.217, 2.637, 18.986], [0.114, 5.942, 11.643], [0.968, 0.995, 14.092], [4.885, 7.315, 14.616], [5.721, 10.308, 19.021], [4.07, 3.485, 17.119], [3.806, 4.834, 14.745], [7.344, 5.274, 20.742], [9.714, 9.515, 15.491], [6.024, 8.945, 14.002], [7.436, 8.057, 14.947], [2.0, 7.12, 17.21], [6.41, 6.499, 12.039]]}, "structure_after_r2SCAN": {"cell_angstrom": [10.5, 10.5, 30.0], "elements": "Si O Si Si Si O O Si O O Si O O O O O Si O Si O O O O Si O Si Si O O O O Si O O O Si Si Si O O O Si Si Si Si O Si O O O O O O Si O O Si O O O O O O O O O Si O O Si O O Hf Hf O O O O Hf O Hf O O O O O O O Hf O O O O Hf Hf O O O Hf Hf O O Hf Hf O O O Hf O O O O O O O Hf Hf O Hf O O O O O O O O Hf O Hf O Hf Hf O O Hf O Hf O Hf O Hf Hf O Te Te La O La O Te O Te O O O O O O O O O O Te O Te O", "tags": "00010100000110000111010101100011010000111011011010101100001101001110101121222121112211121121222212212221221122112221221111221112121121122122111111111111111111111111111", "positions_angstrom": [[4.517, 4.554, 6.233], [3.075, 4.313, 6.926], [4.161, 9.939, 6.25], [8.35, 0.582, 12.546], [8.043, 7.101, 6.316], [4.186, 0.663, 10.303], [4.951, 3.144, 5.577], [3.866, 0.668, 8.731], [1.1, 3.578, 8.593], [8.564, 9.489, 8.682], [5.426, 1.963, 6.594], [0.727, 3.371, 12.787], [7.951, 10.273, 13.87], [9.339, 2.092, 8.321], [1.422, 2.11, 6.486], [8.844, 5.83, 5.719], [1.598, 0.598, 7.066], [7.19, 1.768, 12.408], [3.834, 1.358, 11.739], [7.114, 8.135, 10.34], [9.036, 8.365, 6.378], [4.649, 7.899, 11.298], [6.899, 2.22, 7.159], [8.963, 8.276, 16.015], [2.257, 0.732, 8.545], [5.99, 7.138, 10.859], [8.51, 8.946, 10.2], [7.51, 6.721, 7.813], [4.508, 1.939, 7.948], [8.569, 0.456, 6.424], [9.801, 7.997, 10.499], [0.434, 7.458, 11.553], [5.689, 4.797, 7.34], [2.929, 8.829, 13.186], [2.621, 10.382, 6.031], [6.006, 6.187, 8.112], [9.541, 4.578, 6.435], [8.461, 1.982, 6.94], [5.763, 9.594, 15.418], [5.703, 6.048, 9.678], [10.75, 8.242, 12.935], [9.264, 9.726, 7.214], [4.001, 6.087, 14.358], [3.223, 7.684, 12.097], [1.624, 3.633, 7.04], [2.198, 1.44, 11.844], [0.881, 1.726, 12.804], [5.227, 0.574, 5.779], [8.808, 4.521, 12.709], [0.638, 4.596, 6.176], [2.728, 6.547, 15.308], [5.017, 7.252, 7.391], [9.859, 1.248, 12.432], [5.703, 2.168, 13.138], [9.304, 4.631, 8.068], [4.519, 5.859, 5.242], [5.155, 7.275, 5.765], [0.322, 10.137, 7.259], [4.646, 2.79, 11.921], [4.748, 0.729, 12.965], [6.736, 7.377, 5.381], [8.341, 10.181, 11.2], [4.384, 8.617, 5.344], [4.37, 9.854, 7.89], [1.979, 7.634, 11.033], [9.812, 3.63, 10.53], [10.261, 4.35, 11.94], [8.979, 3.137, 5.918], [5.703, 2.186, 14.862], [10.008, 3.449, 8.953], [3.415, 6.238, 12.842], [4.243, 7.522, 17.388], [4.405, 2.535, 23.168], [2.656, 6.258, 20.521], [9.648, 1.124, 22.683], [4.407, 1.163, 24.643], [2.657, 3.653, 22.866], [6.338, 7.48, 19.077], [0.906, 2.539, 23.164], [7.84, 2.27, 20.995], [6.114, 0.79, 20.612], [0.895, 5.138, 20.306], [6.153, 1.125, 22.682], [4.402, 6.423, 24.614], [0.902, 2.271, 20.957], [0.89, 7.522, 21.088], [7.898, -0.267, 20.866], [2.66, 8.91, 22.854], [6.181, 6.086, 20.509], [6.107, 2.104, 19.082], [7.905, 3.984, 24.687], [9.097, 4.915, 18.322], [4.402, 3.981, 24.689], [0.908, 7.793, 23.135], [6.153, 5.131, 24.252], [9.654, 3.65, 22.872], [4.374, -0.065, 17.611], [4.411, 9.219, 24.673], [9.658, -0.131, 24.26], [0.774, 8.922, 19.566], [6.153, 3.651, 22.877], [0.907, 3.984, 24.681], [7.908, 7.79, 23.139], [4.518, 3.478, 19.217], [0.904, 6.423, 24.606], [6.151, 6.378, 22.66], [4.406, 2.266, 21.018], [9.633, 6.15, 20.576], [6.162, 8.908, 22.858], [2.657, 6.383, 22.656], [9.744, 7.559, 19.154], [4.255, 4.986, 20.616], [7.902, 1.165, 24.644], [0.909, 9.221, 24.673], [0.907, 1.164, 24.634], [9.621, 1.009, 20.582], [4.409, 7.791, 23.136], [7.902, 6.424, 24.615], [7.769, 3.42, 19.155], [4.252, -0.255, 20.437], [9.671, 10.093, 19.117], [7.471, 2.972, 17.007], [9.649, 6.38, 22.657], [7.912, 9.22, 24.678], [7.935, 7.487, 21.021], [4.49, 7.508, 20.895], [0.963, -0.247, 20.982], [2.657, 5.131, 24.245], [9.472, 2.281, 18.997], [7.902, 2.537, 23.17], [2.333, 9.409, 16.062], [8.024, 8.808, 19.351], [9.655, 5.131, 24.247], [2.586, 7.923, 19.255], [6.136, 4.718, 18.953], [6.16, -0.131, 24.262], [2.661, 1.127, 22.681], [1.271, 9.364, 14.276], [9.657, 8.908, 22.855], [2.66, -0.131, 24.259], [9.691, 6.863, 16.5], [2.603, 1.034, 20.563], [4.681, 8.683, 19.066], [1.898, -0.025, 18.609], [5.772, 3.897, 15.858], [9.154, 5.04, 16.409], [6.682, 0.625, 16.822], [8.127, 9.023, 17.187], [0.88, 3.559, 18.613], [2.834, 5.34, 18.384], [7.161, 4.371, 11.775], [10.839, 4.311, 16.366], [2.739, 0.493, 16.98], [6.322, 3.87, 13.32], [2.832, 2.336, 18.958], [0.292, 5.828, 11.689], [1.226, 0.853, 14.122], [5.328, 6.981, 14.57], [6.351, 9.981, 18.956], [4.598, 3.184, 17.114], [4.222, 4.538, 14.796], [8.003, 4.945, 20.634], [10.192, 9.145, 15.489], [6.427, 8.607, 14.042], [7.893, 7.719, 14.888], [2.519, 6.886, 17.185], [6.673, 6.205, 12.038]]}, "run_times": ["melt and quench of 2 cells with the learned potential PET-MAD, 64 runs (167 atoms): 2,096 to 5,328 s each on 4 vCPUs (AMD EPYC, Intel Xeon).", "r²SCAN relaxation, 128 runs (167 atoms): 142 to 1,165 s each on 16 vCPUs (AMD EPYC, Intel Xeon).", "HSE06 single point, 4 runs (167 atoms): 651 to 1,505 s each on 16 vCPUs (AMD EPYC, Intel Xeon)."]}